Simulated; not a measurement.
{"material": "amorphous Ti₀.₆Ba₀.₄O₁.₆ on GaN", "family": "amorphous insulators on GaN and silicon carbide", "design": {"channel": "GaN", "host": "Ti", "guest": "Ba", "share": 0.4, "nitrogen": 0}, "what": "one cell of amorphous Ti₀.₆Ba₀.₄O₁.₆", "formula": "Ba15Ti23O61", "method": "Quenched from the melt with the learned potential PET-MAD, which also gave the vibrations, and relaxed with its cell in r²SCAN (our DFT code). The gap with vibrations is from one snapshot, so its difference from the gap at rest is noisy. A gap is at Γ. It passes over one filled level for every 20 anions, and up to as many empty ones that are spread over fewer than ten atoms. The optical permittivity is from r²SCAN in VASP.", "check_against_measurements": {"summary": "Barriers for holes were compared with 18 photoemission values from three groups, mostly of simple oxides on GaN. A change of insulator within one group's values was 0.63 eV off, against 1.03 eV for predicting no change, but among the metal oxides alone it was hardly better than predicting no change. Barriers for electrons failed the same check (1.6 eV off, no better than no change), and oxynitrides, the interface's own dipole and the other properties are unchecked.", "properties": {"barrier for holes": {"bar": "missed, with an error in a change of 0.63 eV, where 0.5 was allowed and predicting no change gives 1.03", "least_change_taken_as_resolved": "0.65 eV"}}, "failed": {"barrier for electrons": "an error in a change of 1.63 eV, against a bar of 0.50 and 1.60 for predicting no change"}}, "known_limit": "Against 12 measured cases on GaN and SiC, ten of this method's conduction edges were within about 0.8 eV, as often high as low. MgO's was about 3 eV too low, and that of an oxide of Al and Ti 1.5 eV too high. So a change in the barrier for electrons between insulators was no better than predicting none.", "caveats": ["By our own rule, a cell is partly crystallised if its cations' strongest Bragg peak is over half a perfect crystal's. Glassy ones have 0.15 to 0.4 of it, and some lie between.", "The hybrid's gaps of these glasses can miss those of real films by about 2 eV either way. Silica's is 9.9 eV against a measured 8.9 (Afanas'ev and Stesmans, 2000), and MgO's barriers on GaN are 2.3 eV for holes and 0.1 for electrons, against a measured 1.2 and 2.8 (Supardan and colleagues, 2019)."], "quench_ps": 14.7, "partly_crystallised": false, "density_g_cm3": 4.118, "optical_permittivity_zz": 3.657, "gap_ev": {"r2scan": 3.528, "hse06": 4.744, "dielectric_dependent_pbe0": 5.741, "dielectric_dependent_pbe0_with_vibrations": 5.488}, "cations": {"Ba": {"anions_around": 6.667, "median_bond_angstrom": 2.768}, "Ti": {"anions_around": 4.739, "median_bond_angstrom": 1.883}}, "largest_force_left_ev_angstrom": 0.06, "structure_from_learned_potential": {"lattice_angstrom": [[11.885, 0.0, 0.0], [0.0, 11.885, 0.0], [0.0, 0.0, 11.885]], "sites_fractional": [["O", 0.5424, 0.6889, 0.4105], ["Ba", 0.3854, 0.0255, 0.3913], ["Ti", 0.7378, 0.0419, 0.3311], ["Ba", 0.8168, 0.2693, 0.7942], ["O", 0.0335, 0.8799, 0.5981], ["O", 0.2407, 0.0065, 0.5666], ["O", 0.9863, 0.6363, 0.0241], ["Ba", 0.3484, 0.0862, 0.7344], ["Ba", 0.1163, 0.7834, 0.9058], ["Ti", 0.1339, 0.5584, 0.4147], ["O", 0.2113, 0.1698, 0.9031], ["O", 0.2008, 0.1455, 0.3344], ["Ba", 0.6614, 0.959, 0.6144], ["Ti", 0.5075, 0.2544, 0.5187], ["O", 0.2436, 0.1958, 0.1185], ["O", 0.4182, 0.3361, 0.6231], ["O", 0.6902, 0.5686, 0.8814], ["O", 0.8226, 0.0312, 0.4517], ["Ti", 0.4795, 0.3484, 0.7648], ["O", 0.8494, 0.9113, 0.7553], ["Ti", 0.7914, 0.9069, 0.9086], ["Ba", 0.8775, 0.2756, 0.126], ["O", 0.5709, 0.2219, 0.7984], ["O", 0.0987, 0.0164, 0.0544], ["O", 0.941, 0.5305, 0.229], ["Ti", 0.4112, 0.7741, 0.7366], ["O", 0.4596, 0.6315, 0.663], ["Ti", 0.7217, 0.4438, 0.5783], ["O", 0.6603, 0.3092, 0.5007], ["Ti", 0.8449, 0.5905, 0.9752], ["O", 0.8747, 0.314, 0.3636], ["O", 0.6933, 0.2414, 0.998], ["Ti", 0.6861, 0.6644, 0.4608], ["O", 0.9428, 0.1235, 0.6594], ["O", 0.4753, 0.4901, 0.8347], ["O", 0.3513, 0.7535, 0.2665], ["O", 0.5035, 0.1146, 0.5659], ["Ba", 0.6137, 0.81, 0.2044], ["O", 0.3328, 0.7524, 0.8625], ["O", 0.4602, 0.134, 0.9864], ["O", 0.1567, 0.4914, 0.116], ["Ti", 0.1871, 0.8696, 0.5554], ["Ti", 0.0818, 0.0987, 0.9271], ["O", 0.6235, 0.4173, 0.7012], ["O", 0.3591, 0.2995, 0.8435], ["O", 0.7402, 0.5054, 0.4232], ["Ba", 0.0254, 0.2001, 0.4563], ["O", 0.4627, 0.9102, 0.7076], ["O", 0.1199, 0.4113, 0.4049], ["Ba", 0.2942, 0.3539, 0.2717], ["O", 0.2534, 0.954, 0.2118], ["O", 0.0714, 0.6156, 0.5364], ["Ti", 0.9569, 0.9734, 0.1479], ["O", 0.2756, 0.7755, 0.639], ["O", 0.0033, 0.1059, 0.2207], ["O", 0.8794, 0.4468, 0.9424], ["O", 0.18, 0.7258, 0.1103], ["O", 0.182, 0.844, 0.4042], ["O", 0.9793, 0.2098, 0.9359], ["Ba", 0.0956, 0.4153, 0.9187], ["O", 0.0788, 0.9909, 0.8112], ["O", 0.7643, 0.6901, 0.3183], ["O", 0.7198, 0.4141, 0.2236], ["O", 0.8524, 0.4221, 0.6374], ["O", 0.8994, 0.9552, 0.9982], ["Ti", 0.6421, 0.7138, 0.9358], ["Ti", 0.606, 0.1444, 0.927], ["Ti", 0.9721, 0.985, 0.6989], ["Ti", 0.0728, 0.6067, 0.152], ["O", 0.8158, 0.9561, 0.2221], ["Ba", 0.9208, 0.6414, 0.6856], ["Ti", 0.4075, 0.6336, 0.3465], ["O", 0.0981, 0.5845, 0.7998], ["Ba", 0.9346, 0.8238, 0.4005], ["O", 0.2931, 0.5697, 0.4317], ["Ba", 0.3481, 0.606, 0.0349], ["O", 0.036, 0.8661, 0.2123], ["Ba", 0.5903, 0.4402, 0.0505], ["O", 0.7556, 0.7789, 0.5227], ["O", 0.1062, 0.6627, 0.2986], ["Ti", 0.3406, 0.2334, 0.9934], ["O", 0.3807, 0.3626, 0.0562], ["O", 0.4392, 0.5359, 0.2424], ["O", 0.6078, 0.9707, 0.3564], ["O", 0.7014, 0.0373, 0.8689], ["O", 0.6848, 0.5956, 0.6137], ["O", 0.6709, 0.8588, 0.9962], ["Ti", 0.1702, 0.0889, 0.1995], ["O", 0.8172, 0.7373, 0.8998], ["O", 0.4433, 0.2469, 0.3883], ["O", 0.7066, 0.1891, 0.2831], ["Ti", 0.5779, 0.5761, 0.7443], ["Ti", 0.7975, 0.5509, 0.2531], ["Ba", 0.2577, 0.5484, 0.6617], ["O", 0.5471, 0.6707, 0.0423], ["Ti", 0.7325, 0.3238, 0.3541], ["O", 0.5701, 0.7327, 0.8031], ["O", 0.7609, 0.6008, 0.1043], ["Ti", 0.2023, 0.812, 0.2465]]}, "structure_after_r2scan": {"lattice_angstrom": [[11.706, 0.237, 0.26], [0.237, 11.709, -0.146], [0.26, -0.146, 12.182]], "sites_fractional": [["O", 0.5406, 0.6861, 0.4099], ["Ba", 0.3817, 0.0327, 0.3903], ["Ti", 0.7275, 0.047, 0.329], ["Ba", 0.8155, 0.279, 0.7983], ["O", 0.0354, 0.8868, 0.591], ["O", 0.2402, 0.0084, 0.5626], ["O", 0.9903, 0.6284, 0.0267], ["Ba", 0.3393, 0.0901, 0.7314], ["Ba", 0.1048, 0.7814, 0.9095], ["Ti", 0.1342, 0.5655, 0.4154], ["O", 0.2089, 0.1769, 0.9092], ["O", 0.1907, 0.1483, 0.33], ["Ba", 0.6676, 0.9754, 0.6259], ["Ti", 0.4993, 0.2617, 0.523], ["O", 0.2465, 0.1916, 0.1195], ["O", 0.4146, 0.3452, 0.636], ["O", 0.6968, 0.5686, 0.8803], ["O", 0.809, 0.0373, 0.4478], ["Ti", 0.4805, 0.3497, 0.772], ["O", 0.8707, 0.8929, 0.7635], ["Ti", 0.7981, 0.9032, 0.9116], ["Ba", 0.8741, 0.2739, 0.1227], ["O", 0.5774, 0.2198, 0.7988], ["O", 0.1023, 0.0113, 0.0523], ["O", 0.9432, 0.5213, 0.223], ["Ti", 0.4098, 0.7752, 0.7366], ["O", 0.4636, 0.627, 0.6688], ["Ti", 0.7265, 0.4403, 0.5752], ["O", 0.6517, 0.3157, 0.4961], ["Ti", 0.8473, 0.5887, 0.9834], ["O", 0.8673, 0.3061, 0.3518], ["O", 0.6881, 0.2372, 0.9972], ["Ti", 0.6846, 0.6665, 0.4637], ["O", 0.9279, 0.1182, 0.6654], ["O", 0.4797, 0.4919, 0.8428], ["O", 0.3559, 0.7423, 0.2537], ["O", 0.5001, 0.1191, 0.5656], ["Ba", 0.6194, 0.8075, 0.2008], ["O", 0.323, 0.7513, 0.8567], ["O", 0.4599, 0.1196, 0.9777], ["O", 0.1662, 0.4863, 0.1112], ["Ti", 0.1921, 0.8691, 0.5498], ["Ti", 0.0853, 0.0954, 0.9293], ["O", 0.6302, 0.4137, 0.7016], ["O", 0.3586, 0.302, 0.8507], ["O", 0.7411, 0.5059, 0.4234], ["Ba", 0.0116, 0.2104, 0.4621], ["O", 0.4635, 0.9128, 0.7135], ["O", 0.1142, 0.4181, 0.4093], ["Ba", 0.2922, 0.3542, 0.2674], ["O", 0.257, 0.9504, 0.2113], ["O", 0.0712, 0.6323, 0.5363], ["Ti", 0.9584, 0.9727, 0.1487], ["O", 0.2811, 0.7781, 0.6351], ["O", 0.9996, 0.1087, 0.2154], ["O", 0.8767, 0.4395, 0.9543], ["O", 0.1782, 0.7228, 0.11], ["O", 0.1908, 0.8405, 0.4016], ["O", 0.9748, 0.2045, 0.9351], ["Ba", 0.0988, 0.4111, 0.9172], ["O", 0.0925, 0.9942, 0.8063], ["O", 0.7679, 0.6935, 0.3259], ["O", 0.7162, 0.4201, 0.2246], ["O", 0.8604, 0.4076, 0.623], ["O", 0.905, 0.9455, 0.0014], ["Ti", 0.6413, 0.7174, 0.9328], ["Ti", 0.6084, 0.1398, 0.923], ["Ti", 0.9797, 0.9837, 0.7042], ["Ti", 0.0759, 0.6029, 0.1519], ["O", 0.8128, 0.9596, 0.2202], ["Ba", 0.9128, 0.648, 0.6883], ["Ti", 0.4134, 0.6277, 0.3389], ["O", 0.0918, 0.5793, 0.7958], ["Ba", 0.9318, 0.8309, 0.4048], ["O", 0.2962, 0.5674, 0.4235], ["Ba", 0.3505, 0.6066, 0.025], ["O", 0.0389, 0.8704, 0.2196], ["Ba", 0.5935, 0.4428, 0.0568], ["O", 0.7479, 0.7832, 0.5281], ["O", 0.1027, 0.6603, 0.2968], ["Ti", 0.3438, 0.2296, 0.9955], ["O", 0.3922, 0.354, 0.0594], ["O", 0.4541, 0.524, 0.2394], ["O", 0.6004, 0.9712, 0.3483], ["O", 0.7138, 0.0346, 0.8599], ["O", 0.6919, 0.5946, 0.6165], ["O", 0.6683, 0.8652, 0.993], ["Ti", 0.1686, 0.0873, 0.1984], ["O", 0.8221, 0.733, 0.906], ["O", 0.4267, 0.2558, 0.4023], ["O", 0.6881, 0.194, 0.2811], ["Ti", 0.5829, 0.5746, 0.7474], ["Ti", 0.7986, 0.5516, 0.2548], ["Ba", 0.258, 0.5515, 0.6534], ["O", 0.5464, 0.677, 0.0399], ["Ti", 0.7226, 0.328, 0.35], ["O", 0.5677, 0.7331, 0.8059], ["O", 0.7604, 0.6081, 0.1124], ["Ti", 0.2058, 0.8092, 0.2449]]}, "run_times": ["r²SCAN and HSE06 on the channel's crystal in our DFT code (4 atoms): 11 s on 16 vCPUs (Intel Xeon).", "melt, quench and vibrations of the glass with PET-MAD, 6 runs (99 atoms): 2,505 to 2,643 s each on 4 vCPUs (AMD EPYC).", "r²SCAN relaxation of the glass in our DFT code, 6 runs (99 atoms): 275 to 1,051 s each on 16 vCPUs (Intel Xeon).", "levels of the glass in our DFT code, once with HSE06 and twice with dielectric-dependent PBE0, 6 runs (99 atoms): 404 to 877 s each on 16 vCPUs (Intel Xeon).", "melt and quench of the insulator on the channel with PET-MAD, 10 runs (281 atoms): 1,150 to 4,694 s each on 16 vCPUs (AMD EPYC).", "r²SCAN relaxation of the stack in our DFT code, 10 runs (371 atoms): 563 to 2,045 s each on 16 vCPUs (Intel Xeon)."]}